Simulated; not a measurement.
{"formula": "Mn2CrV3(PO4)6", "space_group": "P1", "property": "orbital make-up of the electronic states", "method": {"name": "r²SCAN+U (U = 1.7 eV on Mn, 1 eV on Cr and 1 eV on V), with Löwdin's projections of the states", "program": "our DFT code", "known_error": "In our tests on eleven compounds of Cr to Ni, VASP's U, which acts on other orbitals than our DFT code's, gave the d states 1 to 9 points more of the valence edge, in one made the lowest empty state another band's, and moved the d states' centre up by up to 0.4 eV and the anion's p down by up to 0.6 in the five where those were compared, while another choice of orbitals often changes a share by 10 to 60% of itself."}, "notes": ["Our DFT code projects the states on free atoms' orbitals, made orthogonal by Löwdin's method, and our own script averages over energy, so counts and shares are approximate.", "A shell's centre is the mean energy of the middle 80% of its filled states, over all its element's atoms, and its marks are the means around their 10% and 90% points. Its count includes its share of the bonds, so a formally empty shell has one too.", "What a shell has below the lowest energy that is counted, as in the 2s bands of N, O and F, is left out, so its count can be short.", "Energies are from the valence-band top, and states are counted down to −12 eV. A shell may have gaps between its marks, so its centre is a mean and needn't be a level. Weight in a distant band can pull a mark far out, and the centre too.", "The U lowers the filled states of the shell that it acts on and raises the empty ones, so these figures depend on its size.", "The shares of the highest filled and the lowest empty state are means over any states that are degenerate with them. Those within 0.3 eV can differ, since a flatter band nearby can outweigh that state.", "The rest of the states lies in shells that aren't named, such as most elements' outer s, or in no orbital, as between the atoms. Most metals' empty p shells aren't projected on, so their neighbours' counts and shares take in part of that weight.", "The remaining notes are on the crystal's structure and ground state.", "In our tests on oxides, the gap in r²SCAN with a U missed measured ones by 0.5 eV on average, and was about as often too wide as too narrow.", "r²SCAN+U can choose the wrong magnetic order, or give one to a crystal that really has none.", "With a U, an order of the d orbitals can distort a crystal far more than it really does."], "caution": "The crystal's structure or ground state is in some doubt; see the notes after the results.", "structure": {"cell": {"a": 8.487, "b": 8.498, "c": 8.516, "alpha": 60.11, "beta": 60.24, "gamma": 60.23}, "sites": [["Mn", "1a", 0, 0, 0], ["Mn", "1a", 0.4989, 0.4992, 0.5004], ["Cr", "1a", 0.641, 0.6407, 0.6413], ["V", "1a", 0.1453, 0.1445, 0.1445], ["V", "1a", 0.3571, 0.3596, 0.3595], ["V", "1a", 0.8558, 0.8549, 0.8554], ["P", "1a", 0.0379, 0.4592, 0.753], ["P", "1a", 0.2506, 0.9588, 0.5419], ["P", "1a", 0.4589, 0.7514, 0.0373], ["P", "1a", 0.5422, 0.2494, 0.9585], ["P", "1a", 0.7517, 0.0374, 0.4592], ["P", "1a", 0.9583, 0.5414, 0.251], ["O", "1a", 0.0019, 0.3798, 0.1865], ["O", "1a", 0.0621, 0.2627, 0.9184], ["O", "1a", 0.0847, 0.935, 0.737], ["O", "1a", 0.117, 0.5091, 0.308], ["O", "1a", 0.1863, 0.002, 0.38], ["O", "1a", 0.2318, 0.4509, 0.5906], ["O", "1a", 0.2623, 0.916, 0.0635], ["O", "1a", 0.304, 0.1188, 0.5118], ["O", "1a", 0.3799, 0.185, 0.0003], ["O", "1a", 0.4145, 0.765, 0.552], ["O", "1a", 0.4493, 0.5867, 0.2315], ["O", "1a", 0.4895, 0.699, 0.8774], ["O", "1a", 0.5104, 0.3007, 0.119], ["O", "1a", 0.5519, 0.4138, 0.7648], ["O", "1a", 0.5875, 0.2313, 0.4501], ["O", "1a", 0.6187, 0.8175, 0.9965], ["O", "1a", 0.6991, 0.8774, 0.4889], ["O", "1a", 0.7381, 0.0837, 0.9332], ["O", "1a", 0.7645, 0.5513, 0.4147], ["O", "1a", 0.8179, 0.9943, 0.6195], ["O", "1a", 0.8778, 0.4902, 0.6997], ["O", "1a", 0.9172, 0.0631, 0.2635], ["O", "1a", 0.9366, 0.7368, 0.085], ["O", "1a", 0.9945, 0.619, 0.8204]], "relaxed_in": "r²SCAN+U (U = 1.7 eV on Mn, 1 eV on Cr and 1 eV on V)", "starting_structure": "a calculated one from the Materials Project"}, "values": {"filled_shells": {"Mn 3d": {"electrons_per_atom": 5.1, "centre_eV": -3.2, "lower_mark_eV": -5.6, "upper_mark_eV": -1.4}, "Cr 3d": {"electrons_per_atom": 4.0, "centre_eV": -3.22, "lower_mark_eV": -7.2, "upper_mark_eV": -1.1}, "V 3d": {"electrons_per_atom": 3.0, "centre_eV": -3.83, "lower_mark_eV": -8.3, "upper_mark_eV": -0.2}, "P 3p": {"electrons_per_atom": 1.0, "centre_eV": -6.89, "lower_mark_eV": -8.2, "upper_mark_eV": -3.9}, "O 2p": {"electrons_per_atom": 5.0, "centre_eV": -4.7, "lower_mark_eV": -8.3, "upper_mark_eV": -2.2}}, "shares_within_0.3_eV_of_the_valence_band_top_percent": {"V 3d": 76, "O 2p": 20, "P 3p": 1, "the rest": 3}, "shares_within_0.3_eV_of_the_conduction_band_bottom_percent": {"V 3d": 75, "O 2p": 20, "P 3p": 1, "the rest": 3}, "shares_of_the_highest_filled_state_percent": {"V 3d": 72, "O 2p": 23, "P 3p": 1, "the rest": 2}, "shares_of_the_lowest_empty_state_percent": {"V 3d": 77, "O 2p": 18, "P 3p": 2, "the rest": 3}}, "ground_state": {"method": "r²SCAN+U", "program": "our DFT code", "energy_above_hull_meV_per_atom": 1, "magnetic_order": "antiferromagnetic"}, "notes_on_the_results": {"notes": ["The remaining notes are on the crystal's structure and ground state.", "The crystal's structure is within 0.1 Å of space group R3.", "The crystal's relaxation began in space group R3 with 36 atoms in the primitive cell, and didn't keep that symmetry.", "The electrons with a U may settle in several states, and this is the lowest that a search found in this cell."]}, "run_times": {"this_property": ["Our DFT code, r²SCAN+U single point with density of states (72 atoms, 48 k-points, 245-point k-mesh for the density of states, spin-polarised): 54 min on 16 vCPUs (AMD EPYC)."]}}